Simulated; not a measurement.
{"formula": "HfCrSb4", "space_group": "Cm", "property": "magnetic ground state among collinear orders", "method": {"name": "r²SCAN", "program": "dft", "known_error": "On metals of V to Ni other than oxides and halides in our tests, it told rightly whether a magnet has a net moment or is an antiferromagnet in 82 of 96, made strong magnets' net moments 14% too large on average, and gave moments to 13 of 22 that have no magnetic order. Its competing phases and elements may have used any of our builds. Put on one zero, their energies agreed within 0.13 meV per atom in nine of ten, but about one magnetic run in fifty ended in another state."}, "notes": ["The moments are spins alone, and a site's is that within a sphere whose radius is about 0.4 of its atom's shortest bond.", "A label such as Sb1 counts that element's sites, in the structure's order.", "The values with spin–orbit coupling rest on a further run, with no atom moved and the spins started along c. All the others leave it out.", "r²SCAN puts the magnetic metals Cr, Fe and Co too low in energy beside many of their compounds, so one that has been made can seem unstable, most of all where that element is among its competing phases.", "Plain r²SCAN's moments in the antiferromagnetic metals that we tested were about right where the measured ones are large, but 1 to 2 μB too high where those are about 2 μB or less. Plain r²SCAN also gives moments, small or large, to many metals that have no magnetic order."], "caution": "Some of these results are doubtful; see the notes after them.", "structure": {"cell": {"a": 10.182, "b": 3.858, "c": 8.365, "beta": 118.47}, "sites": [["Hf", "2a", 0, 0, 0], ["Cr", "2a", 0.2984, 0, 0.3794], ["Sb", "2a", 0.2927, 0, 0.7256], ["Sb", "2a", 0.557, 0, 0.2951], ["Sb", "2a", 0.7438, 0, 0.0741], ["Sb", "2a", 0.9758, 0, 0.6288]], "relaxed_in": "r²SCAN", "starting_structure": "a guess, made by putting other elements into another crystal's structure, and relaxing or resizing it with learned potentials"}, "values": {"magnetic_order": "antiferromagnetic", "kind_of_order_is_decided_in_this_method": true, "net_moment_μB_per_formula_unit": 0.0, "site_moments_μB": {"Hf": [0.04, -0.04], "Cr": [3.37, -3.37], "Sb1": [0.03, -0.03], "Sb2": [0.06, -0.06], "Sb3": [0.12, -0.12], "Sb4": [0.1, -0.1]}, "with_spin_orbit": {"sizes_of_spin_moments_μB": {"Cr": 3.37}}, "without_it_on_the_same_k_points": {"sizes_of_spin_moments_μB": {"Cr": 3.37}}, "list_of_orders": [{"order": "the ground state's order (spins opposed in none of the Cr–Cr pairs at 3.90 Å, all at 5.46 Å and none at 7.66 Å)", "energy_meV_per_magnetic_atom": -66}, {"order": "spins opposed in all of the Cr–Cr pairs at 3.90 Å, half at 5.46 Å and half at 7.66 Å", "energy_meV_per_magnetic_atom": -42}, {"order": "spins opposed in none of the Cr–Cr pairs at 3.90 Å, all at 5.46 Å and all at 7.66 Å", "energy_meV_per_magnetic_atom": -36}, {"order": "parallel spins", "energy_meV_per_magnetic_atom": 0}]}, "ground_state": {"method": "r²SCAN", "program": "dft", "energy_above_hull_meV_per_atom": 125}, "notes_on_the_results": {"notes": ["By their coarse meshes of k-points, the list's energies can be several meV off.", "Spins are parallel out to 3.86 Å, and opposed in all of the Cr–Cr pairs at 5.44 Å and in none at 7.68 Å.", "This is the lowest state found from five collinear starts. The list's distances and energies, per Cr, are from rougher runs with fewer k-points, on the structure relaxed from parallel spins. With the two compared states relaxed and with the full k-points, this state lies 82 meV per Cr below parallel spins. The list leaves out further states, from +10.3 up."]}}